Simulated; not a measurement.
{"fragment": "SiClOC(CH3)(CHC(CH3)(O))", "formula": "SiC5H7O2Cl", "face": "CoSi₂(111)", "about": "Part of a network of reactions for the thermal atomic layer deposition of CoSi2 on itself. The slab was cut from the crystal at rev-vdW-DF2's lattice (a = 5.349 Å), and is 10.7 Å thick, with its lowest 50% of atoms held and Si outermost. In rev-vdW-DF2 it had the lowest surface energy of 18 endings of 9 low-index faces that aren't polar, each in its smallest cell, at chemical potentials midway between those of the film's equilibria with its two neighbouring solids. In rev-vdW-DF2's tests of this slab with Cl, CO and an adatom, a finer k-mesh than the energies' moved an energy of adsorption by up to 0.02 eV (1.6%), a wider cell (where the site was the same) by 0.01 eV (1.2%), and more held layers by 0.09 eV (7.5%), where the percentages are of those energies' mean size.", "method": "Plane-wave PAW DFT. rev-vdW-DF2 made the structures and vibrations, from starts that learned potentials proposed, and r²SCAN+rVV10, optB88-vdW and RPBE are single points on those structures. optB88-vdW is close kin to rev-vdW-DF2, so their agreement shows little, and RPBE has no dispersion, so it binds large fragments too weakly. A star marks what is adsorbed. Each fragment is alone in its cell on a clean face, where a film that grows is crowded and rough. Energies are electronic, with no zero-point energy unless they say so. The slab is Co36Si72, with its lowest 54 atoms held, in a cell of 1.12 nm² by 27.5 Å, with a dipole correction. Its k-mesh is 2×2 shifted for structures and 3×3 shifted for energies, which are extrapolated from a Gaussian smearing of 0.2 eV. Each energy had a search for lower electronic states. rev-vdW-DF2's also tested for a magnet, and the other methods have spin only where it found one. Free molecules and solids were relaxed in rev-vdW-DF2 too, in cells and meshes of their own, and each method has one cutoff for them and the slab. Atoms count as bonded within 1.22 times the sum of their covalent radii plus 0.1 Å, and hollows of different stacking aren't told apart. Wavenumbers are with the slab held still, so by the reduced mass the stretch of a bond to one of its atoms is too low, by up to about half where that atom is much the lighter.", "search": "The learned potential PET-MAD relaxed 112 starts, which were made by docking it at random sites. It then tried 96 changes to the lowest. Another learned potential relaxed 144 more starts. DFT relaxed 5 of the proposed structures.", "known_errors": ["Against 9 binding energies of H, O and small molecules on Ru, Rh and Ir, derived from measurements, the mean absolute error was 0.33 eV (29% of the mean size) in rev-vdW-DF2, 0.49 (43%) in r²SCAN+rVV10, 0.33 (29%) in optB88-vdW and 0.29 (25%) in RPBE. In rev-vdW-DF2, all of them were too strong. RPBE's error is mostly that of NH₃ and two alkanes, which it binds too weakly or not at all. In rev-vdW-DF2, 7 differences between them of over 0.2 eV (0.61 on average) were 25% off, and 100% had the right sign. So rev-vdW-DF2 missed our pass mark (0.2 eV and 25%, with differences under 50% off and 85% right in sign). Trends between faces are barely tested. No measured case had a halogen, a precursor or a large ligand, or was on Mo or a compound.", "A random 75 early fragments were searched again, about three times as hard and from another seed. In rev-vdW-DF2 that found a state over 0.1 eV lower (3% of a mean formation energy) in 6 of them, by at most 0.8 eV. The larger ones among them had had about 50 to 65 starts on PET-MAD, where later ones have 112."], "first_starts_that_became_something_else_on_PET-MAD": {"cyclo[C(CH3)CHC(CH3)OSiClO]*": 19, "SiOC(CH3)(CHC(CH3)(O))* + Cl*": 8, "CH3CCHC(CH3)O* + SiClO*": 5}, "formation_energy_eV": {"reaction": "5 CH4(g) + 2 H2O(g) + SiH4(g) + HCl(g) → SiClOC(CH3)(CHC(CH3)(O))* + 11 H2(g)", "rev-vdW-DF2": 2.39, "r²SCAN+rVV10": 2.63, "optB88-vdW": 2.33, "RPBE": 5.27, "range": "2.94 eV, 93% of their mean size (0.30 eV without RPBE)", "signs": "agree"}, "in_rev-vdW-DF2": {"bonded": "O to 1 Si; C to 1 Co; C to 1 Si; Si to 1 Co and 2 Si", "bonds_to_the_slab_Å": {"O6–Si(s)": [1.73], "C7–Co(s)": [2.29], "C9–Si(s)": [1.95], "Si15–Co(s)": [2.19], "Si15–Si(s)": [2.46, 2.85]}, "own_bonds_Å": {"C1–C5": 1.49, "C5–O6": 1.37, "C5–C7": 1.4, "C7–C9": 1.52, "C9–C10": 1.51, "C9–O14": 1.45, "O14–Si15": 1.66, "Si15–Cl16": 2.07}, "bader_charge_e": -1.17, "bader_charges_e": {"C1": 0.02, "C5": 0.5, "O6": -1.31, "C7": -0.13, "C9": -0.1, "C10": 0.04, "O14": -1.3, "Si15": 1.65, "Cl16": -0.73}, "work_function_eV": {"clean": 5.15, "with_it": 4.74}, "d_band_centre_of_the_bonded_atoms_when_clean_eV": -1.26, "largest_move_of_a_slab_atom_Å": 0.28, "poses_and_their_eV_above_it_on_the_structures_mesh": [["O to 1 Si; C to 1 Co; C to 1 Si; Si to 1 Co and 2 Si", 0.0], ["O to 1 Si; C to 1 Si; Si to 1 Co and 1 Si", 0.03], ["O to 1 Si; C to 1 Co; C to 1 Si; Si to 1 Co and 1 Si", 0.05], ["O to 1 Si; C to 1 Co; C to 1 Si; Si to 1 Co and 1 Si", 0.14], ["O to 1 Si; C to 1 Co and 1 Si; C to 1 Si; Si to 1 Co and 2 Si", 0.17]], "structure_Å": "C1 0.00 0.00 2.58; H2 0.53 0.96 2.65; H3 -0.96 0.14 2.06; H4 -0.25 -0.35 3.60; C5 0.81 -1.08 1.95; O6 0.13 -2.25 1.78; C7 2.20 -0.95 1.80; H8 2.57 0.04 2.09; C9 3.29 -2.00 1.92; C10 2.94 -3.21 2.75; H11 2.71 -2.90 3.79; H12 2.06 -3.73 2.34; H13 3.79 -3.91 2.77; O14 4.43 -1.34 2.55; Si15 5.65 -0.76 1.59; Cl16 7.14 -0.40 2.98; Si(s) -0.23 -2.28 0.08; Co(s) 1.70 -0.98 -0.43; Si(s) 3.65 -2.27 0.03; Co(s) 5.55 -1.14 -0.57; Si(s) 5.50 1.20 0.09; Si(s) 7.48 -2.23 -0.02"}, "run_times": ["a search for a fragment's poses with the learned potential PET-MAD (124 atoms): 1,559 s on 16 vCPUs (AMD EPYC).", "relaxations with a learned potential, and not DFT (124 atoms): 16 s on one shared H100.", "rev-vdW-DF2 relaxation of a slab, 6 runs (108 to 124 atoms): 32 to 648 s each on 16 vCPUs (AMD EPYC, Intel Xeon).", "rev-vdW-DF2 single point on a slab, with a search for lower electronic states, 4 runs (108 to 124 atoms): 19 to 458 s each on 16 vCPUs (AMD EPYC).", "r²SCAN+rVV10 single point on a slab, with a search for lower electronic states, 2 runs (108 to 124 atoms): 115 to 273 s each on 16 vCPUs (AMD EPYC).", "optB88-vdW single point on a slab, with a search for lower electronic states, 2 runs (108 to 124 atoms): 45 to 66 s each on 16 vCPUs (AMD EPYC).", "RPBE single point on a slab, with a search for lower electronic states, 2 runs (108 to 124 atoms): 34 to 65 s each on 16 vCPUs (AMD EPYC).", "rev-vdW-DF2 force constants of an adsorbate by finite differences in the DFT code, 3 runs (124 atoms): 472 to 832 s each on 16 vCPUs (AMD EPYC)."]}